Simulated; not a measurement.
{"formula": "AgVI3", "space_group": "R-3", "property": "magnetic ground state among collinear orders", "method": {"name": "r²SCAN+U+rVV10 (U = 1 eV on V)", "program": "dft", "known_error": "On oxides and halides with a U in our tests, it told rightly whether a magnet has a net moment or is an antiferromagnet in 158 of 184, missed measured ordered moments by 0.3 μB on average, and gave an order to 10 of 11 that really have none. Its competing phases and elements may have used any of our builds. Put on one zero, their energies agreed within 0.13 meV per atom in nine of ten, but about one magnetic run in fifty ended in another state."}, "notes": ["The moments are spins alone, and a site's is that within a sphere whose radius is about 0.4 of its atom's shortest bond.", "The values with spin–orbit coupling rest on a further run, with no atom moved and the spins started along c. All the others leave it out.", "In our tests on five chlorides and bromides, the gap in r²SCAN with a U was up to 1.5 eV too narrow."], "caution": "Some of these results are doubtful; see the notes after them.", "structure": {"cell": {"a": 7.399, "c": 20.223}, "sites": [["Ag", "6c", 0, 0, 0.0725], ["V", "6c", 0, 0, 0.3342], ["I", "18f", -0.0029, 0.3683, 0.0821]], "relaxed_in": "r²SCAN+U+rVV10 (U = 1 eV on V)", "starting_structure": "a calculated one, made by putting other elements into a structure from the Materials Project or the Crystallography Open Database and relaxing it with the learned potential PET-OMat"}, "values": {"magnetic_order": "ferromagnetic", "kind_of_order_is_decided_in_this_method": false, "net_moment_μB_per_formula_unit": 3.0, "magnetisation_T": 0.22, "site_moments_μB": {"V": 2.7}, "with_spin_orbit": {"sizes_of_spin_moments_μB": {"V": 2.7}, "net_spin_moment_μB_per_formula_unit": 3.0}, "without_it_on_the_same_k_points": {"sizes_of_spin_moments_μB": {"V": 2.7}, "net_spin_moment_μB_per_formula_unit": 3.0}, "list_of_orders": [{"order": "parallel spins", "energy_meV_per_magnetic_atom": 0}, {"order": "spins opposed in none of the V–V pairs at 4.27 Å and all at 6.71 Å", "energy_meV_per_magnetic_atom": 0.5}, {"order": "spins opposed in 1/3 of the V–V pairs at 4.27 Å and none at 6.71 Å", "energy_meV_per_magnetic_atom": 3.2}, {"order": "spins opposed in 1/3 of the V–V pairs at 4.27 Å and all at 6.71 Å", "energy_meV_per_magnetic_atom": 3.3}, {"order": "spins opposed in all of the V–V pairs at 4.27 Å and all at 6.71 Å", "energy_meV_per_magnetic_atom": 17.3}]}, "ground_state": {"method": "r²SCAN+U+rVV10", "program": "dft", "energy_above_hull_meV_per_atom": 24}, "notes_on_the_results": {"notes": ["By their coarse meshes of k-points, the list's energies can be several meV off.", "The magnetic order is undecided, since the lowest states are too close to rank with confidence. One of them has opposed spins and no net moment, and the values are for another.", "This is the lowest state found from 14 collinear starts. The list's distances and energies, per V, are from rougher runs with fewer k-points, on the structure relaxed from parallel spins. With the full k-points, and relaxed only where that promised a gain, the best other state lies 0.5 meV per V higher. The gap depends on the order: in r²SCAN+U+rVV10 and on the same k-points, another state, with opposed spins and no net moment, has a gap that is 0.13 eV wider. The list leaves out further states, from +11.9 up."]}}